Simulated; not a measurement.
{"formula": "YGaO3", "space_group": "Pnma", "property": "point defect", "of": {"defect": "Ce on Y's site"}, "method": {"name": "r²SCAN supercell at one k-point, searched from several starting structures in PBEsol, corrected for its size, and set against HSE06's band edges", "program": "VASP 6.6.1, with our DFT code for the band edges and the permittivity, and pydefect 0.10.1 for the correction", "known_error": "Levels of a 4f shell weren't checked against measurement, but in r²SCAN Eu's lay 1.1 and 2.9 eV nearer the valence band, in two crystals, than an empirical model of spectra puts them; formation energies were 0.5 eV off for Schottky and Frenkel pairs, nearly all in halides, and a like calculation of neutral oxygen vacancies was 0.8 eV off."}, "notes": ["Charges from +1 to −3 were calculated, in a supercell of 80 atoms whose images lie 10.5 Å apart. There, at one mean-value k-point, away from Γ, VASP relaxed 18 defect structures with PBEsol, and then, with r²SCAN, the best at each charge that the defect held. A relaxation stops, often at its first step in the second functional, once it is predicted to gain under 4 meV more in the first or 8 meV in the second, and that gain is counted. One that runs out of steps may have up to 50 meV left. The size correction (after Kumagai and Oba) uses a static permittivity of 17.5 to 19.9 by axis.", "Only the nearest neighbours are listed, so longer bonds may be left out.", "The remaining notes are on the crystal's structure and ground state.", "The gap in r²SCAN is typically 20 to 30% too narrow, by our tests."], "caution": "Some of these results are doubtful; see the notes after them.", "values": {"stable_charges": null, "transition_levels": null, "formation_energy_with_fermi_level_at_valence_band_top_eV": null, "formation_energy_with_fermi_level_in_mid_gap_eV": null}, "structure": {"cell": {"a": 5.536, "b": 7.545, "c": 5.256}, "sites": [["Y", "4c", 0.0671, 0.25, 0.4821], ["Ga", "4a", 0, 0, 0], ["O", "4c", 0.4651, 0.25, 0.6057], ["O", "8d", 0.197, 0.5543, 0.6952]], "relaxed_in": "r²SCAN", "starting_structure": "a calculated one from the Materials Cloud three-dimensional crystals database, as copied in the data set Massive Atomic Diversity"}, "ground_state": {"method": "r²SCAN", "program": "our DFT code", "energy_above_hull_meV_per_atom": 31, "magnetic_order": "none"}, "notes_on_the_results": {"notes": ["The band edges are HSE06's, by our DFT code, 5.8 eV apart. Aligned by the mean electrostatic potential, HSE06's valence-band top lies 0.78 eV below r²SCAN's, and its conduction-band bottom 0.24 eV above r²SCAN's, whose gap is 4.80 eV with the supercell's settings. Unless it is said below, a deep level stays put while those edges move, so its depth changes by that edge's shift.", "The defect's levels aren't settled, since at a charge of −3 a run didn't finish or didn't settle.", "The study goes on without counting those runs of the defect, so none of the numbers below is settled. That leaves no calculated state at a charge of −3, though one there may be stable. It may lie far lower, so any formation energy below may be far too high, and any charge beyond those that were calculated is a guess. As the Fermi level rises through the gap, the defect's charge goes from +1 to 0. (+1/0) lies 3.31 eV above the valence-band top and 2.51 eV below the conduction-band bottom. A missing state could only deepen the donor level.", "At a charge of +1, it has 8 O at 2.23 to 2.65 Å, where Y had 8 O at 2.24 to 2.65 Å. At a charge of 0, with one unpaired electron and 98% of the atoms' spin on one Ce, it has 8 O at 2.32 to 2.71 Å, where Y had 8 O at 2.24 to 2.65 Å.", "Formation energy, not settled: 0.09 eV with the Fermi level in mid-gap (−2.82 eV at the valence-band top and 0.49 eV at the conduction-band bottom), under the conditions of growth that favour the defect most, with chemical potentials, counted from the elements at 0 K, of −3.93 eV for Ce and −4.21 eV for Y, in equilibrium with elemental Ga, solid Y₃Ga₅O₁₂ from the Materials Project and solid Ce₁₁O₂₀ from the Materials Project. Where the energy is below zero, the defect would form until it had moved the Fermi level. These energies put the crystal 31 meV per atom above its competing phases of other formulas, so it is taken as level with them, which narrows the chemical potentials' range or fixes them.", "At a charge of 0 the defect can capture a hole from the valence-band top, which frees 3.31 eV. Its luminescence isn't settled, since its levels aren't, so these numbers are only for information. The atoms then move, by 1.5 amu^½ Å in mass-weighted distance, and give 0.90 eV to phonons, so the emission peaks at 2.41 eV. Of that relaxation, 0.37 eV is the correction for the cell's size, mostly for the ions' polarisation beyond it. The motion and its forces are only those within the cell. By the forces that set off that motion, the phonons' mean energy is 62 meV, and so the Huang–Rhys factor is 14. That makes the band 0.56 eV wide at half its height in the cold, and 0.61 eV at 300 K. The two states' parabolas cross 1.6 eV up, which is the classical barrier to capture without light. Any error in HSE06's gap passes into these energies.", "At a charge of −3 at least one starting structure didn't settle, or rearranged the whole cell, and is left out. Where Ce has a partly filled d or f shell, its levels are less sure, since r²SCAN misplaces such a shell. Spin–orbit coupling is left out, though it is strong in the f shell of Ce."]}, "run_times": {"this_property": ["Our DFT code, r²SCAN single point (20 atoms, 54 k-points): 10 s on 4 vCPUs (AMD EPYC).", "Our DFT code, HSE06 single point with band energies (20 atoms, 24 k-points, bands at 2 k-points): 43 s on 16 vCPUs (AMD EPYC).", "Our DFT code, r²SCAN single point with band energies (20 atoms, 96 k-points, bands at 4 k-points): 16 s on 4 vCPUs (AMD EPYC).", "Our DFT code, r²SCAN DFPT Γ-point phonons, permittivity and Born charges with their ground state (20 atoms, 54 k-points, further k-points of its own for the field's response): 30 s on 16 vCPUs (AMD EPYC).", "pydefect, finite-size charge corrections, 20 runs: 2 to 3 s each on 4 vCPUs, summing to 49 s.", "Its runs, timed or not, include those on the perfect crystal, and any on an element, but not those behind its hull of competing phases."]}}